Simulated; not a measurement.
{"formula": "SrFe2Al10", "space_group": "Cmcm", "property": "Bader charges", "method": {"name": "r²SCAN, with Bader's analysis of the density", "program": "our DFT code", "known_error": "In our tests on over 100 crystals, our DFT code's and VASP's mean charges of an element differed by 0.01 e in the median, and by about 0.3 e at most, in perchlorates, where our DFT code's match a calculation with all the electrons."}, "notes": ["Sites are numbered by element in the order of the structure's list, and are given only where an element's atoms differ by 0.05 e or more.", "A Bader charge is not an oxidation state: in a salt it's usually smaller, and in an alloy it also counts how the atoms share the space.", "Our own script averages the atoms' charges, and gives any maximum of the density on a bond between two like atoms of a non-metal or metalloid to those atoms.", "Electrons between the atoms, as in an electride, count as an atom's unless the density has a maximum there.", "The remaining notes are on the crystal's structure and ground state.", "r²SCAN puts the magnetic metals Cr, Fe and Co too low in energy beside many of their compounds, so one that has been made can seem unstable, most of all where that element is among its competing phases.", "r²SCAN can give a metal moments that are too large, or that the real one lacks, and can choose the wrong order."], "values": {"mean_charges_e": {"Sr": 1.21, "Fe": -2.48, "Al": 0.38}, "charges_of_unlike_sites_e": {"Al1": 0.56, "Al2": 0.34, "Al3": 0.3, "Al4": 0.23, "Al5": 0.46}, "mean_basin_volumes_Å3": {"Sr": 17.0, "Fe": 23.4, "Al": 14.6}}, "structure": {"cell": {"a": 9.022, "b": 10.223, "c": 9.099}, "sites": [["Sr", "4c", 0, 0.1179, 0.25], ["Fe", "8d", 0.25, 0.25, 0], ["Al", "8e", 0.2319, 0, 0], ["Al", "8f", 0, 0.1699, 0.6], ["Al", "8f", 0, 0.3794, 0.0561], ["Al", "8g", 0.1489, 0.6236, 0.25], ["Al", "8g", 0.2321, 0.3588, 0.25]], "relaxed_in": "r²SCAN", "starting_structure": "a calculated one from the Alexandria database"}, "ground_state": {"method": "r²SCAN", "program": "our DFT code", "energy_above_hull_meV_per_atom": 33, "magnetic_order": "antiferromagnetic"}, "run_times": {"this_property": ["Our DFT code, r²SCAN single point with Bader charges (26 atoms, 240 k-points, spin-polarised): 2.6 min on 16 vCPUs (AMD EPYC)."]}}